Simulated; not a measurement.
{"formula": "Ba4HfTi3O12", "space_group": "I4mm", "property": "surface energy and band edges", "of": {"face": "(1 1 2)", "terminations": ["half a plane of O, with Ba2HfTi at 0.80 Å beneath it as cut", "half a plane of O, with O at 0.78 Å beneath it as cut"]}, "method": {"name": "r²SCAN on a slab", "program": "dft"}, "notes": ["Those differ slightly, which adds to the error of any difference between the runs, and can by itself fail a check.", "The cut leaves half of one plane on each side, and a face that ends in a whole plane can have very different values.", "The slab's two sides differ, so its energy and stress are their means, and any pair of numbers is in the order of the terminations.", "The slab is bare and stoichiometric. A learned potential (PET-OMat) chose its cut.", "The values leave out spin–orbit coupling.", "The remaining notes are on the crystal's structure and ground state.", "The gap in r²SCAN is typically 20 to 30% too narrow, by our tests."], "caution": "Some of these results are doubtful; see the notes after them.", "structure": {"cell": {"a": 8.061, "c": 8.185}, "sites": [["Ba", "8c", 0.2493, 0.2493, 0], ["Hf", "2a", 0, 0, 0.2527], ["Ti", "2a", 0, 0, 0.7507], ["Ti", "4b", 0, 0.5, 0.2377], ["O", "2a", 0, 0, 0.0001], ["O", "2a", 0, 0, 0.5129], ["O", "4b", 0, 0.5, 0.0154], ["O", "8d", 0.2496, 0, 0.7557], ["O", "8d", 0.2574, 0, 0.2584]], "relaxed_in": "r²SCAN", "starting_structure": "an ordered model of a disordered alloy, made by putting other elements into a structure from the Materials Project or the Crystallography Open Database and relaxing it with the learned potential PET-OMat", "slab": {"atoms": 120, "thickness_A": 19.9, "surface_cell": {"a": 7.02, "b": 11.4, "gamma": 90.0}}}, "values": {"mean_surface_energy_J_per_m2": null, "ionisation_energy_eV": null, "electron_affinity_eV": null}, "ground_state": {"method": "r²SCAN", "program": "dft", "energy_above_hull_meV_per_atom": 8, "magnetic_order": "none"}, "notes_on_the_results": {"notes": ["As cut, the slab has an electric field inside, from a polar cut or from charge that passes between its sides, and it wasn't relaxed. Another termination of this face needn't have one. Such a field tilts a slab's levels, and makes its energy depend on its thickness. So its figures are unreliable, and none is given as a value.", "The cut breaks 25.0 Ba–O (2.83 to 2.92 Å), 7.5 Ti–O (1.95 to 2.27 Å) and 2.5 Hf–O (2.07 to 2.08 Å) bonds per nm², for the two new faces together."], "on_the_method": {"known_error": "None applies, since it gives no value."}}, "run_times": {"this_property": ["The learned potential PET-OMat, first guess at the structure, which DFT may not use (20 atoms): 8 s on 4 vCPUs (Intel Xeon).", "The learned potential PET-OMat, screening and relaxations of candidate slabs, 6 runs (at most 128 atoms): from 68 s (1 face) to 6.4 min (12 faces) on 16 vCPUs (AMD EPYC), summing to 15 min.", "r²SCAN single point, 23 runs: from 18 s (40 atoms, 9 k-points, cell with vacuum) to 11 min (120 atoms, 40 k-points, cell with vacuum) on 16 vCPUs, summing to 40 min.", "r²SCAN single point, 7 runs: from 20 s to 28 s (both of those: 20 atoms, 45 k-points) on 4 vCPUs (AMD EPYC), summing to 2.8 min.", "r²SCAN relaxation in a fixed cell, 6 runs (cell with vacuum): from 32 s (40 atoms, 9 k-points, 7 steps) to 77 s (60 atoms, 9 k-points, 8 steps) on 16 vCPUs (AMD EPYC), summing to 5.0 min.", "r²SCAN single point with band energies, 3 runs (9 k-points, cell with vacuum): from 54 s (60 atoms, bands at 13 k-points) to 2.4 min (100 atoms, bands at 16 k-points) on 16 vCPUs (AMD EPYC), summing to 4.5 min.", "r²SCAN single point with band energies, 2 runs (20 atoms, bands at 1 k-point): 15 s (3×3×3 k-mesh) and 16 s (32 k-points) on 4 vCPUs (AMD EPYC).", "HSE06 single point (20 atoms, 32 k-points): 25 s on 16 vCPUs (AMD EPYC).", "HSE06 single point, 3 runs (4 k-points, cell with vacuum): from 7.5 min (40 atoms) to 21 min (60 atoms) on 16 vCPUs (AMD EPYC), summing to 38 min.", "r²SCAN single point, 2 runs (100 atoms, cell with vacuum): 3.3 min (9 k-points) and 8.1 min (49 k-points) on 16 vCPUs (AMD EPYC).", "Together these used 31 vCPU-hours.", "These runs were for 8 cuts of its faces together."]}}